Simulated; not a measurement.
{"formula": "Li3CrCl6", "space_group": "R-3", "property": "orbital make-up of the electronic states", "method": {"name": "r²SCAN+U (U = 1 eV on Cr), with Löwdin's projections of the states", "program": "our DFT code", "known_error": "In our tests on eleven compounds of Cr to Ni, VASP's U, which acts on other orbitals than our DFT code's, gave the d states 1 to 9 points more of the valence edge, in one made the lowest empty state another band's, and moved the d states' centre up by up to 0.4 eV and the anion's p down by up to 0.6 in the five where those were compared, while another choice of orbitals often changes a share by 10 to 60% of itself."}, "notes": ["Our DFT code projects the states on free atoms' orbitals, made orthogonal by Löwdin's method, and our own script averages over energy, so counts and shares are approximate.", "A shell's centre is the mean energy of the middle 80% of its filled states, over all its element's atoms, and its marks are the means around their 10% and 90% points. Its count includes its share of the bonds, so a formally empty shell has one too.", "Energies are from the valence-band top, and states are counted down to −17 eV. A shell may have gaps between its marks, so its centre is a mean and needn't be a level. Weight in a distant band can pull a mark far out, and the centre too.", "The U lowers the filled states of the shell that it acts on and raises the empty ones, so these figures depend on its size.", "The shares of the highest filled and the lowest empty state are means over any states that are degenerate with them. Those within 0.3 eV can differ, since a flatter band nearby can outweigh that state.", "The rest of the states lies in shells that aren't named, such as most elements' outer s, or in no orbital, as between the atoms. Most metals' empty p shells aren't projected on, so their neighbours' counts and shares take in part of that weight.", "The remaining notes are on the crystal's structure and ground state.", "In our tests on five chlorides and bromides, the gap in r²SCAN with a U was up to 1.5 eV too narrow.", "r²SCAN+U can choose the wrong magnetic order, or give one to a crystal that really has none."], "caution": "The crystal's structure or ground state is in some doubt; see the notes after the results.", "values": {"filled_shells": {"Cr 3d": {"electrons_per_atom": 4.4, "centre_eV": -1.86, "lower_mark_eV": -4.3, "upper_mark_eV": -0.2}, "Cl 3p": {"electrons_per_atom": 5.6, "centre_eV": -1.61, "lower_mark_eV": -3.2, "upper_mark_eV": -0.3}}, "shares_within_0.3_eV_of_the_valence_band_top_percent": {"Cl 3p": 77, "Cr 3d": 21, "the rest": 2}, "shares_within_0.3_eV_of_the_conduction_band_bottom_percent": {"Cr 3d": 61, "Cl 3p": 33, "the rest": 7}, "shares_of_the_highest_filled_state_percent": {"Cl 3p": 60, "Cr 3d": 38, "the rest": 2}, "shares_of_the_lowest_empty_state_percent": {"Cr 3d": 64, "Cl 3p": 29, "the rest": 7}, "other_spins_edge_below_the_valence_band_top_eV": 0.14, "other_spins_edge_above_the_conduction_band_bottom_eV": 1.31, "top_and_bottom_have_opposite_spins": false}, "structure": {"cell": {"a": 10.581, "c": 12.551}, "sites": [["Li", "18f", 0.0565, 0.2703, 0.2014], ["Cr", "3a", 0, 0, 0], ["Cr", "3b", 0, 0, 0.5], ["Cl", "18f", 0.0177, 0.1939, 0.3955], ["Cl", "18f", 0.0239, 0.1884, 0.887]], "relaxed_in": "r²SCAN+U (U = 1 eV on Cr)", "starting_structure": "a calculated one from the Alexandria database"}, "ground_state": {"method": "r²SCAN+U", "program": "our DFT code", "energy_above_hull_meV_per_atom": 43, "magnetic_order": "ferromagnetic", "kind_of_order_is_decided_in_this_method": false}, "notes_on_the_results": {"notes": ["The remaining notes are on the crystal's structure and ground state.", "Another structure of this formula, one built by analogy in space group P-31c, lies 31 meV per atom below the crystal.", "The magnetic order is undecided, since the lowest states are too close to rank with confidence.", "The gap depends on the order: in r²SCAN+U and on the same k-points, another state, with opposed spins and no net moment, has a gap that is 0.13 eV wider."]}, "run_times": {"this_property": ["Our DFT code, r²SCAN+U single point with density of states (20 atoms, 4×4×4 k-mesh, 8×8×8 k-mesh for the density of states, spin-polarised): 78 s on 16 vCPUs (Intel Xeon)."]}}